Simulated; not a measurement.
{"formula": "Sb4O5Cl2", "space_group": "P2_1/c", "property": "spin–orbit splittings at the band edges", "method": {"name": "r²SCAN with spin–orbit coupling", "program": "dft", "known_error": "In our tests on 11 semiconductors with no atom heavier than tellurium, r²SCAN's split-off energies were typically 5% under the measured ones (in Carrier and Wei, arXiv:cond-mat/0403409), while its gaps are usually too narrow, and its spin splittings have had only one test against measurement (Sakano et al., arXiv:1205.3005)."}, "notes": ["The bands, and so the gap, were made self-consistent with spin–orbit coupling, with no atom moved.", "The crystal has an inversion, which with time reversal keeps every level twofold, so no band's spins are split.", "Coordinates of k are in the reciprocal axes of the conventional cell.", "The remaining notes are on the crystal's structure and ground state.", "The gap in r²SCAN+rVV10 is typically 20 to 30% too narrow, by our tests.", "With spin–orbit coupling a gap in r²SCAN+rVV10 is usually too narrow, so it needn't be nearer the real one than the gap without."], "values": {"r²SCAN_gap_without_the_coupling_eV": 2.95, "r²SCAN_gap_with_the_coupling_eV": 2.84, "valence_top_at": "Γ", "conduction_bottom_at": "zone-boundary point k = (0.5, 0, 0)", "valence_spin_splitting_meV": 0, "valence_spin_splitting_coefficient_α_eV_Å": 0, "conduction_spin_splitting_meV": 0, "conduction_spin_splitting_coefficient_α_eV_Å": 0}, "measured": ["Measured: band gap 3.36 eV (monoclinic, powder, UV-vis diffuse reflectance).", "Measured: band gap 3.4 eV (powder, UV-vis absorption edge).", "Measured: optical gap 3.38 eV (from a Tauc plot that assumes a direct gap, at an unstated temperature, by diffuse reflectance, on a powder)."], "structure": {"cell": {"a": 6.246, "b": 5.135, "c": 13.42, "beta": 98.51}, "sites": [["Sb", "4e", 0.1874, 0.223, 0.5536], ["Sb", "4e", 0.2074, 0.6143, 0.8001], ["O", "2a", 0, 0, 0], ["O", "4e", 0.0708, 0.0072, 0.4186], ["O", "4e", 0.0728, 0.1632, 0.2098], ["Cl", "4e", 0.4879, 0.2073, 0.885]], "relaxed_in": "r²SCAN+rVV10", "starting_structure": "a measured one from the Crystallography Open Database"}, "ground_state": {"method": "r²SCAN+rVV10", "program": "dft", "energy_above_hull_meV_per_atom": 0, "magnetic_order": "none"}, "notes_on_the_results": {"notes": ["Without the coupling, the conduction edge at the zone-boundary point k = (0.5, 0, 0) has three levels within 190 meV. With it, the second pair of levels there lies 188 meV higher than the first, and the third 247 meV higher. The closest fit to one threefold level has a split-off energy of 183 meV. That doesn't count as a value, since the fit misses one of the levels by 43 meV.", "Without the coupling, the valence edge isn't a threefold level that lies clear of the other bands, so it gets no split-off energy."]}, "run_times": {"this_property": ["r²SCAN single point (22 atoms, 24 k-points): 17 s on 4 vCPUs (AMD EPYC).", "r²SCAN single point (22 atoms, 100 k-points): 14 s on 16 vCPUs (AMD EPYC).", "r²SCAN single point with band energies, 2 runs (22 atoms, 24 k-points): 11 s (bands at 20 k-points) and 25 s (bands at 76 k-points) on 16 vCPUs.", "r²SCAN single point with band energies (22 atoms, 24 k-points, bands at 10 k-points): 20 s on 4 vCPUs (AMD EPYC).", "r²SCAN+SOC single point with band energies (22 atoms, 24 k-points, with a search for the band edges over many further k-points): 25 s on 16 vCPUs (AMD EPYC).", "Together these used 22 vCPU-minutes."]}}